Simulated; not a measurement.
{"material": "amorphous InGaZnO₄", "defect": "H in place of O", "method": "These results are calculated by density functional theory, in the hybrid HSE06 unless a key names another functional. The film is modelled by 6 periodic cells, with no surface, which were chosen from 8 for a low energy and a wide gap. First the learned potential PET-MAD-S 1.6 quenched them from the melt at about 60 K/ps, with springs to keep hot anions from pairing. r²SCAN then aged each by keeping whichever of over 100 local disturbances lowered it, and r²SCAN+rVV10 relaxed it to zero stress. Plain r²SCAN then relaxed its atoms once more. Each site is a random O atom of a cell. The film only relaxes about the defect, and isn't melted or annealed with it, so an impurity that was there during growth may be bonded otherwise. Our plane-wave PAW DFT code relaxed each charge at fixed volume and spin, first in r²SCAN (500 eV) from distorted starts and from the neighbouring charges' structures, and then in HSE06 (450 eV) from the best of those, at the k-point (¼, ¼, ¼), with Γ too for the band edges. Spin–orbit coupling and zero-point motion are left out. Charged cells have Kumagai and Oba's correction, and vertical levels that of Gake et al., both in our own code, with the film's dielectric constants from perturbation theory in r²SCAN, at Γ in one to three of its cells.", "known_error": "In our tests, mostly on vacancies, H and main-group guests in oxides and nitrides, a site's thermodynamic level in HSE06 moved by 0.05 eV in VASP at the same structures (root mean square), by 0.2 in a cell four times as large, and by 0.2 with 60% more starts, which moved a mean of six sites by 0.1. Most hardly moved, and a few by 1 eV or more. Those starts moved HSE06's vertical levels by 0.4 eV, and formation energies in both HSE06 and r²SCAN by 0.2, apart from two sites in Si₃N₄. Where we compared them, HSE06's gaps of such cells lay from about 1.5 eV under measured ones (SiO₂ and AlN) to about 1 over (Nb₂O₅), so whether a level near an edge is in a real film's gap isn't settled.", "check_against_measurements": "In HSE06, eleven vertical levels in amorphous oxides were 0.9 eV from measured absorption, photoemission and detrapping energies (root mean square), which misses our bar of 0.6, though an absorption also has the attraction that these leave out. The error in a change was 1.2 eV, against 2.1 for predicting none. HSE06's thermodynamic levels in two silicate glasses failed against redox potentials in melts: under 80% of pairs were in order, and changes were worse than predicting none. A melt compensates each charge and these cells don't, and the errors follow the defect's charge, by about 1 eV for each unit.", "definitions": "A level is the Fermi level at which two relaxed charges are equal in energy, whatever barrier lies between them. A vertical level keeps the atoms of its first charge, and has no attraction between electron and hole. Each method's edges are its own highest filled and lowest empty levels of the same cell with nothing added. They can be tail states, and they and the film's own traps can lie on the miscoordinated atoms that a fast quench leaves. U is the level at which a charge gains an electron less that at which it loses one. It is given only at sites where every carrier is on or beside the defect, so its mean needn't be the difference of the mean levels. A carrier counts as spread if under about half of it lies in a sphere of 15 atoms' volume. So small a cell can't hold a shallow, hydrogen-like state. A state with no unpaired electron is spin-restricted. Each method has its own state of each charge, which is the lowest that it found, except that one with a spread carrier has to be 0.7 eV lower to count, and one with a carrier trapped elsewhere 0.5 eV. Charges that weren't tried can be lower, as the film itself can trap further carriers. A bond is any contact within 0.45 Å of the covalent radii's sum that no third atom bridges at over 80°. Formation energies have the Fermi level at the method's own valence edge, and exchange atoms with H₂ molecules and O₂ molecules. They leave out what the glass itself gained, where undoing the defect shows a gain. An atom's spin or share is that in its Voronoi cell.", "charges_tried": ["+1", "0", "−1"], "site": "3 of 6", "place_angstrom": [5.87, 8.57, 9.52], "bonds_of_the_O_that_was_there_in_r2scan": "Zn at 1.97, Zn at 2.03, Zn at 2.06, In at 2.16 Å", "the_host_cells_atoms_by_number_of_bonds_in_r2scan": {"Ga": {"4": 9, "5": 6}, "In": {"5": 5, "6": 10}, "O": {"3": 24, "4": 36}, "Zn": {"4": 10, "5": 5}}, "structure_before_relaxing_made_from_the_r2scan_host": {"lattice_angstrom": [[11.193, -0.262, -0.136], [-0.263, 10.803, -0.078], [-0.131, -0.079, 10.673]], "positions_angstrom": {"Ga1": [0.13, 7.38, 0.63], "Ga2": [2.57, 9.74, 6.59], "Ga3": [3.86, 1.04, 4.49], "Ga4": [5.54, 6.13, 0.78], "Ga5": [6.96, 1.76, 7.5], "Ga6": [9.32, 9.32, 11.38], "Ga7": [7.17, 3.53, 2.09], "Ga8": [4.3, 9.15, 3.38], "Ga9": [9.48, 0.46, 6.67], "Ga10": [1.56, 3.1, 3.45], "Ga11": [9.74, 8.74, 3.86], "Ga12": [3.21, 8.13, 0.65], "Ga13": [6.94, 7.1, 3.56], "Ga14": [5.36, 2.3, 10.32], "Ga15": [8.97, 8.47, 6.85], "In16": [2.09, 1.77, 6.79], "In17": [7.76, 2.2, 4.61], "In18": [4.68, 3.79, 7.03], "In19": [1.55, 6.71, 3.29], "In20": [4.29, 6.9, 5.77], "In21": [10.52, 3.91, 1.05], "In22": [4.56, 4.21, 3.6], "In23": [0.8, 10.43, 9.0], "In24": [10.08, 5.67, 8.34], "In25": [3.47, 1.12, 1.37], "In26": [7.38, 5.16, 6.05], "In27": [1.71, 4.87, 6.41], "In28": [4.36, 10.01, 8.98], "In29": [6.05, 9.75, 5.97], "In30": [10.47, 2.58, 8.89], "O31": [6.67, 5.79, 10.16], "O32": [6.16, 5.68, 4.44], "O33": [0.9, 1.2, 2.87], "O34": [2.98, 0.22, 8.07], "O35": [9.38, 7.53, 10.98], "O36": [10.04, 7.03, 6.79], "O37": [8.85, 4.21, 4.88], "O38": [2.71, 8.86, 9.72], "O39": [5.22, -0.16, 4.45], "O40": [5.42, 5.82, 7.2], "O41": [2.51, 4.77, 2.8], "O42": [8.6, 4.72, 1.95], "O43": [3.66, 4.84, 5.39], "O44": [9.15, 9.92, 8.02], "O45": [8.77, 7.16, 3.83], "O46": [5.62, 4.69, 1.85], "O47": [3.22, 7.77, 4.12], "O48": [0.42, 6.83, 9.6], "O49": [-0.2, 3.56, 3.12], "O50": [3.35, 2.34, 3.22], "O51": [8.77, 1.85, 7.92], "O52": [-0.13, 6.12, 1.99], "O53": [9.45, 4.27, 9.84], "O54": [0.45, 5.91, 4.91], "O55": [8.03, 5.49, 7.95], "O56": [7.86, 10.2, 0.2], "O57": [9.86, 1.55, 5.19], "O58": [4.2, 8.91, 6.79], "O59": [9.37, 9.59, 5.44], "O60": [5.9, 2.95, 8.68], "O61": [3.92, 3.08, 0.32], "O62": [7.15, 2.77, 0.35], "O63": [11.04, 4.04, 7.35], "O64": [5.83, 8.32, 4.36], "O65": [7.58, 0.6, 5.98], "O66": [0.3, 1.29, 7.91], "O67": [6.65, 3.17, 6.26], "O68": [9.58, 9.92, 2.47], "O69": [3.78, 6.37, 0.36], "O70": [10.19, 1.86, 0.18], "O71": [6.25, 0.13, 8.1], "O72": [2.97, 10.47, 2.74], "O73": [1.63, 8.0, 1.54], "O74": [8.46, 1.89, 2.61], "O75": [1.28, 3.08, 5.32], "O76": [-0.26, 9.97, 10.75], "O77": [1.03, 9.05, 7.35], "O78": [1.89, 1.07, 10.51], "O79": [2.33, 6.77, 6.89], "O80": [4.07, 2.02, 6.03], "O81": [2.71, 3.54, 7.93], "O82": [0.37, 8.59, 4.12], "O83": [4.63, 8.82, 1.57], "O84": [7.16, 8.22, 7.02], "O85": [6.14, 2.79, 3.45], "O86": [6.78, 7.31, 1.72], "O87": [5.08, 0.62, 0.07], "O88": [1.14, 3.99, 0.0], "O89": [2.34, 0.1, 5.33], "Zn90": [9.83, 5.36, 3.58], "Zn91": [2.28, 2.82, 9.67], "Zn92": [7.39, 9.79, 8.87], "Zn93": [10.49, 3.36, 5.53], "Zn94": [0.44, 1.03, 1.0], "Zn95": [2.74, 4.76, 0.84], "Zn96": [8.29, 6.26, 0.84], "Zn97": [6.44, 6.92, 8.48], "Zn98": [6.34, 9.05, 0.74], "Zn99": [7.48, 4.16, 9.4], "Zn100": [1.2, 10.24, 3.52], "Zn101": [8.39, 1.27, 0.77], "Zn102": [10.22, 1.29, 3.25], "Zn103": [0.48, 7.66, 5.94], "Zn104": [1.86, 7.53, 8.55], "H105": [5.87, 8.57, 9.52]}}, "gap_in_hse06_ev": 2.7, "gap_in_r2scan_ev": 1.5, "levels": [{"charges": "+1/0", "above_valence_edge_in_hse06_ev": null, "below_conduction_edge_in_hse06_ev": null, "notes_on_hse06": ["Here there is no value, as a carrier is spread over the cell at charge 0."]}, {"charges": "0/−1", "above_valence_edge_in_hse06_ev": null, "below_conduction_edge_in_hse06_ev": null, "notes_on_hse06": ["Here there is no value, as a carrier is spread over the cell at charge 0 and −1."]}], "states_in_hse06": [{"charge": "+1", "unpaired_electrons": 0, "lowest_of_the_charges_tried_at_fermi_levels": "throughout the gap", "formation_energy_in_hse06_ev": 0.61, "formation_energy_in_r2scan_ev": 1.69, "correction_included_in_hse06_ev": 0.12, "bonds_of_the_added_H": "Zn at 1.76, In at 1.99 Å", "unpaired_electrons_tried_in_either_method": [0], "starts": {"HSE06": 1, "r²SCAN": 7}, "largest_force_ev_per_angstrom": 0.02, "relaxed_positions_of_atoms_that_moved_over_0.15_angstrom": {"Ga9": [9.32, 0.41, 6.55], "O32": [6.23, 5.58, 4.35], "O44": [9.38, 10.03, 7.92], "O59": [9.04, 9.49, 5.39], "O64": [5.82, 8.21, 4.53], "O66": [0.57, 1.48, 8.15], "O84": [7.23, 8.42, 7.49], "Zn92": [7.63, 10.04, 8.83], "Zn97": [6.62, 6.76, 8.38], "H105": [5.57, 8.68, 9.77]}}, {"charge": "0", "unpaired_electrons": 1, "carriers": "some spread over the cell", "bonds_of_the_added_H": "Zn at 1.75, In at 2.01 Å", "atoms_with_most_spin": [{"atom": "In30", "spin": 0.02, "from_the_added_atom_angstrom": 6.6, "bonds": "O at 2.09, O at 2.11, O at 2.16, O at 2.18, O at 2.21 Å"}], "unpaired_electrons_tried_in_either_method": [1], "starts": {"HSE06": 4, "r²SCAN": 12}, "largest_force_ev_per_angstrom": 0.005, "relaxed_positions_of_atoms_that_moved_over_0.15_angstrom": {"O44": [9.38, 10.0, 7.96], "O59": [9.1, 9.51, 5.42], "O64": [5.83, 8.23, 4.52], "O66": [0.44, 1.42, 8.01], "O84": [7.22, 8.41, 7.49], "Zn92": [7.61, 10.03, 8.84], "Zn97": [6.62, 6.76, 8.38], "H105": [5.58, 8.69, 9.76]}}, {"charge": "−1", "unpaired_electrons": 0, "carriers": "some spread over the cell", "bonds_of_the_added_H": "Zn at 1.73, In at 2.08 Å", "other_minima": [{"uncorrected_energy_over_this_in_hse06_ev": 0.76, "unpaired_electrons": 2}], "unpaired_electrons_tried_in_either_method": [0, 2], "starts": {"HSE06": 2, "r²SCAN": 18}, "largest_force_ev_per_angstrom": 0.009, "relaxed_positions_of_atoms_that_moved_over_0.15_angstrom": {"In23": [0.6, 10.46, 8.93], "O44": [9.39, 9.94, 8.05], "O64": [5.85, 8.26, 4.5], "O84": [7.22, 8.41, 7.46], "Zn92": [7.59, 10.01, 8.84], "Zn97": [6.63, 6.75, 8.37], "H105": [5.61, 8.67, 9.75]}}]}